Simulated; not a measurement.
{"formula": "CaZnSi", "space_group": "Pnma", "property": "orbital make-up of the electronic states", "method": {"name": "r²SCAN, with Löwdin's projections of the states", "program": "our DFT code", "known_error": "In our tests on 61 crystals, our DFT code and VASP agreed within 0.05 eV on a centre and 1 point on a share nine times in ten, but another choice of orbitals often changes a share by 10 to 60% of itself, and typically moves a centre by 0.1 eV, or by 0.3 for an early metal's d and 0.7 for a metal's p."}, "notes": ["Our DFT code projects the states on free atoms' orbitals, made orthogonal by Löwdin's method, and our own script averages over energy, so counts and shares are approximate.", "A shell's centre is the mean energy of the middle 80% of its filled states, over all its element's atoms, and its marks are the means around their 10% and 90% points. Its count includes its share of the bonds, so a formally empty shell has one too.", "In our tests against measurement (in arXiv:1505.05245 and arXiv:2007.11150), r²SCAN put the d states of Zn and Cd 1.6 to 3.2 eV too high.", "Energies are from the Fermi level, and states are counted down to −17 eV. A shell may have gaps between its marks, so its centre is a mean and needn't be a level. Weight in a distant band can pull a mark far out, and the centre too.", "Densities of states are of both spins, and are converged to about 5%, except beside narrow peaks and in dips. Those at the Fermi level are averaged over about 0.1 eV, so beside a steep edge they take in its tail.", "The rest of the states lies in shells that aren't named, such as most elements' outer s, or in no orbital, as between the atoms. Most metals' empty p shells aren't projected on, so their neighbours' counts and shares take in part of that weight.", "The empty d shell of Ca is projected on for the shares, and not for the counts.", "The d shell of Ca is wide enough to take in part of the neighbours' states, so its weight at the Fermi level can be too high."], "caution": "The crystal's structure or ground state is in some doubt; see the notes after the results.", "values": {"filled_shells": {"Zn 3d": {"electrons_per_atom": 10.0, "centre_eV": -7.97, "lower_mark_eV": -8.3, "upper_mark_eV": -7.6}, "Si 3p": {"electrons_per_atom": 4.2, "centre_eV": -2.71, "lower_mark_eV": -5.7, "upper_mark_eV": -1.0}}, "states_at_the_fermi_level_per_eV_per_atom": 0.13, "mean_states_per_eV_per_atom_in_ranges_from_the_fermi_level": {"−1.5 to 0 eV": 0.27, "−0.3 to 0 eV": 0.088, "0 to 0.3 eV": 0.18, "0 to 1.5 eV": 0.41}, "shares_at_the_fermi_level_percent": {"Ca 3d": 37, "Si 3p": 37, "Zn 3d": 1, "the rest": 25}, "states_at_the_fermi_level_per_eV_per_atom_of_its_element": {"Ca 3d": 0.14, "Zn 3d": 0.005, "Si 3p": 0.14}}, "structure": {"cell": {"a": 7.348, "b": 4.316, "c": 7.451}, "sites": [["Ca", "4c", 0.0021, 0.25, 0.2059], ["Zn", "4c", 0.1795, 0.25, 0.5803], ["Si", "4c", 0.2885, 0.25, 0.9068]], "relaxed_in": "r²SCAN", "starting_structure": "a calculated one from the Open Quantum Materials Database"}, "ground_state": {"method": "r²SCAN", "program": "our DFT code", "energy_above_hull_meV_per_atom": 42, "magnetic_order": "none"}, "notes_on_the_results": {"notes": ["Within 1.5 eV of the Fermi level the density of states, per eV and atom and averaged over about 0.1 eV, is highest (0.56) at +1.20 eV. Within 1.5 eV of the Fermi level it is lowest (0.081) at −0.15 eV.", "The remaining notes are on the crystal's structure and ground state.", "The crystal lies 42 meV per atom above another structure of this formula, one from the Materials Project in space group P6_3/mmc."]}, "run_times": {"this_property": ["Our DFT code, r²SCAN single point with density of states, 2 runs (12 atoms, 200 k-points, 1,215-point k-mesh for the density of states): 17 to 35 s each on 16 vCPUs.", "Of these, the runs added for the analysis of the shells (methods run: r²SCAN) used 4.5 vCPU-minutes.", "Of these, the runs added for the analysis of the Fermi level (methods run: r²SCAN) used 9.3 vCPU-minutes.", "A calculation may also rest on runs that weren't added for it."]}}